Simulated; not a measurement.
{"formula": "LaF3", "space_group": "Pnma", "property": "spin–orbit splittings at the band edges", "method": {"name": "r²SCAN with spin–orbit coupling", "program": "dft", "known_error": "In our tests on 11 semiconductors with no atom heavier than tellurium, r²SCAN's split-off energies were typically 5% under the measured ones (in Carrier and Wei, arXiv:cond-mat/0403409), while its gaps are usually too narrow, and its spin splittings have had only one test against measurement (Sakano et al., arXiv:1205.3005)."}, "notes": ["The bands, and so the gap, were made self-consistent with spin–orbit coupling, with no atom moved.", "The crystal has an inversion, which with time reversal keeps every level twofold, so no band's spins are split.", "Coordinates of k are in the reciprocal axes of the conventional cell.", "The remaining notes are on the crystal's structure and ground state.", "The gap of a halide in r²SCAN is typically 25 to 35% too narrow, by our tests."], "caution": "Some of these results are doubtful; see the notes after them.", "structure": {"cell": {"a": 6.995, "b": 7.32, "c": 4.468}, "sites": [["La", "4c", 0.1372, 0.25, 0.0576], ["F", "4c", 0.4847, 0.25, 0.9366], ["F", "8d", 0.1648, 0.5694, 0.9091]], "relaxed_in": "r²SCAN", "starting_structure": "a guess, made by putting other elements into another crystal's structure, and relaxing or resizing it with learned potentials"}, "values": {"r²SCAN_gap_without_the_coupling_eV": 7.21, "r²SCAN_gap_with_the_coupling_eV": 7.1, "valence_top_at": "Γ", "conduction_bottom_at": "near k = (0, 0, 0.25)", "valence_spin_splitting_meV": 0, "valence_spin_splitting_coefficient_α_eV_Å": 0, "conduction_spin_splitting_meV": 0, "conduction_spin_splitting_coefficient_α_eV_Å": 0}, "measured": ["Measured on LaF3 (P-3c1): band gap 10.0 eV (approximate).", "Measured on LaF3 (P-3c1): band gap 9.7 eV.", "Measured on LaF3 (P-3c1): optical gap 10.1 eV (295 K, synchrotron VUV absorption edge)."], "ground_state": {"method": "r²SCAN", "program": "dft", "energy_above_hull_meV_per_atom": 12, "magnetic_order": "none"}, "notes_on_the_results": {"notes": ["Without the coupling, the valence edge at Γ has three levels within 67 meV. With it, the second pair of levels there lies 64 meV lower than the first, and the third 152 meV lower. The closest fit to one threefold level has a split-off energy of 109 meV. That doesn't count as a value, since without the coupling another level lies only 34 meV beyond them, and may be among those pairs.", "Without the coupling, the conduction edge isn't a threefold level that lies clear of the other bands, so it gets no split-off energy.", "The remaining notes are on the crystal's structure and ground state.", "The crystal lies 12 meV per atom above another structure of this formula, a measured one (COD 9017319) in space group P-3c1."]}, "run_times": {"this_property": ["r²SCAN+SOC single point with band energies (16 atoms, 48 k-points, with a search for the band edges over many further k-points): 12 s on 16 vCPUs (AMD EPYC)."]}}